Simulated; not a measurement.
{"title": "The residual resistivity of Ir (fcc) with I on sites of Ir, 2.9 for each 100 of all its sites", "composition, at.%": {"Ir": 97.1, "I": 2.9}, "the perfect crystal": "Ir (fcc), Fm-3m (225)", "series": ["The residual resistivity of Ir (fcc) with I on sites of Ir", "The residual resistivity of Ir (fcc) with defects, about 3 for each 100 of all the crystal's sites", "The residual resistivity of metals with I on sites of the host, about 3 for each 100 of all the crystal's sites"], "method": "The Kubo–Greenwood formula, summed by our own script on the levels and velocities of plane-wave PAW DFT in VASP 6.6.1, in r²SCAN, PBEsol and LDA, all on structures that PBEsol relaxed at 400 eV on 2×2×2 k-points. Each method has one self-consistent run on each cell, on 8 other inequivalent k-points, at 400 eV, with a Gaussian smearing of 0.1 eV and the PBE PAW datasets I and Ir. The runs have no spin, and no moments were tried. A periodic cell conducts perfectly by itself, so each one's conductivity, as a mean over directions, was summed with an added scattering rate η of 0.1 to 0.5 eV (a Lorentzian's half width), and fitted to 1/(ρ + aη) + cη. The result is the cells' mean ρ, and the extrapolation is our own. The atoms are at rest, so it leaves out phonons, as well as grain boundaries, surfaces, spin–orbit coupling and localisation beyond the cell.", "structures found by": "Three supercells of different shapes each had 208 Ir sites. In each, 6 random Ir atoms were replaced by I. Each cell was shaken and relaxed on the learned potential PET-MAD, and PBEsol then relaxed its atoms and its cell. The disorder is frozen in, and wasn't annealed. We didn't calculate whether the crystal would hold so much, or would hold it in this form, so a real film may instead have other defects, clusters or a second phase.", "our tests": "We compared about 680 of our results with about 3 defects for each 100 sites, in PBEsol, with the dilute limit by another method and program, which they needn't match exactly. In hosts with ample carriers, about 530 defects with no spin gave a median of 0.99 times that limit, with four fifths between 0.78 and 1.22 times, and all between 0.3 and 2.5. Another 70 weak scatterers, whose limit is under 5 µΩ·cm, gave 0.8 to 2.3 times, and 34 that were run with spin 0.2 to 1.9. In semimetals and other hosts with few carriers, 46 gave 0.1 to 3.3 times. That leaves out the cases that we call unresolved and ten whose guests lay in another place, and no larger amount was compared. The functionals share these errors, so their spread is no bound on them.", "lab check": "This method narrowly passed its lab check on crystals. r²SCAN (or PBEsol, for three with moments) was off by a factor of 1.32 on average, where our limit for passing is 1.35, against the measured residual resistivities of 21 crystals with 2 to 26% of vacancies or solutes. It gave 0.6 to 1.3 times the measured value, but 3.5 times for one nitride whose perfect crystal is unstable. It put in the right order all ten pairs that differ only in amount, and whose measured values differ by over 20%. None had interstitials or exchanged atoms, and none was of NiAl, TiN, Ru, Mo, Rh or Ir.", "results": {"r²SCAN": {"the residual resistivity, in µΩ·cm": 15.8, "the same from each cell alone, µΩ·cm": [14.8, 15.8, 16.8], "the same from η of 0.2 to 0.6 eV, µΩ·cm": 16.4, "the same for the perfect crystal, which should give zero, µΩ·cm": 0.1, "states at the Fermi level, per eV and atom": 0.87, "the perfect crystal's states there": 0.81}, "PBEsol": {"the residual resistivity, in µΩ·cm": 15.7, "the same from each cell alone, µΩ·cm": [14.8, 15.7, 16.7], "the same from η of 0.2 to 0.6 eV, µΩ·cm": 16.4, "the same for the perfect crystal, which should give zero, µΩ·cm": 0.1, "states at the Fermi level, per eV and atom": 0.91, "the perfect crystal's states there": 0.84}, "LDA": {"the residual resistivity, in µΩ·cm": 15.6, "the same from each cell alone, µΩ·cm": [14.7, 15.6, 16.6], "the same from η of 0.2 to 0.6 eV, µΩ·cm": 16.2, "the same for the perfect crystal, which should give zero, µΩ·cm": 0.1, "states at the Fermi level, per eV and atom": 0.91, "the perfect crystal's states there": 0.84}}, "the methods' range, as % of their mean": 1, "the resistivity over the number of defects for each 100 of all the sites, µΩ·cm": {"r²SCAN": 5.5, "PBEsol": 5.4, "LDA": 5.4}, "each element's rough share of the states at the Fermi level within the atoms' spheres, in r²SCAN, %": {"Ir": 99, "I": 1}, "the relaxed cells, in PBEsol": {"density, g/cm³": 22.1, "the perfect crystal's density, g/cm³": 22.6, "swelling over the perfect crystal with as many sites, % by volume (unsure by 0.5 points or more)": 1.6, "the largest principal strain of any cell against the perfect crystal, at equal volumes, % (unsure by up to 2 points)": 0.1, "rms move of the atoms from their sites, Å": 0.05, "shortest and typical distance from an atom of the first element to the nearest of the second, Å": {"I–I": [3.07, 4.55], "I–Ir": [2.6, 2.71], "Ir–Ir": [2.62, 2.68]}}, "the first cell": {"vectors, Å": [[3.862, -9.64, 9.634], [3.858, -7.714, -11.561], [13.485, 5.773, 0.002]], "atoms, Å": [["I", 15.39, -0.05, -3.86], ["I", 11.57, -7.69, 7.66], ["I", 3.8, -2.12, -2.0], ["I", 11.57, 1.94, 2.01], ["I", 3.88, 0.25, -0.03], ["I", 3.86, -2.09, 2.0], ["Ir", 17.37, -3.82, -9.6], ["Ir", 17.39, -5.82, -7.65], ["Ir", 17.35, -7.73, -5.76], ["Ir", 15.43, -11.57, -3.85], ["Ir", 17.35, -9.64, -3.84], ["Ir", 19.27, -7.72, -3.84], ["Ir", 15.44, -13.41, -1.88], ["Ir", 17.36, -11.55, -1.92], ["Ir", 19.27, -9.63, -1.92], ["Ir", 11.61, -5.77, -9.63], ["Ir", 13.44, -3.8, -9.63], ["Ir", 15.41, -1.93, -9.63], ["Ir", 9.68, -9.63, -7.65], ["Ir", 11.59, -7.72, -7.67], ["Ir", 13.44, -5.8, -7.64], ["Ir", 15.41, -3.83, -7.67], ["Ir", 9.65, -11.57, -5.77], ["Ir", 11.59, -9.65, -5.75], ["Ir", 13.49, -7.72, -5.76], ["Ir", 15.42, -5.8, -5.77], ["Ir", 17.33, -3.88, -5.74], ["Ir", 9.64, -13.48, -3.86], ["Ir", 11.55, -11.54, -3.85], ["Ir", 13.5, -9.64, -3.85], ["Ir", 15.42, -7.72, -3.85], ["Ir", 17.34, -5.8, -3.84], ["Ir", 9.59, -15.36, -1.93], ["Ir", 11.57, -13.48, -1.92], ["Ir", 13.49, -11.56, -1.92], ["Ir", 15.42, -9.64, -1.93], ["Ir", 17.35, -7.72, -1.92], ["Ir", 15.41, -11.52, 0.02], ["Ir", 17.36, -9.64, 0.0], ["Ir", 19.27, -7.71, 0.01], ["Ir", 5.72, -7.66, -9.6], ["Ir", 7.7, -5.73, -9.54], ["Ir", 9.65, -3.83, -9.62], ["Ir", 5.75, -9.63, -7.65], ["Ir", 7.72, -7.67, -7.66], ["Ir", 9.65, -5.78, -7.69], ["Ir", 11.56, -3.85, -7.7], ["Ir", 13.49, -1.92, -7.71], ["Ir", 15.41, 0.0, -7.69], ["Ir", 5.8, -11.58, -5.74], ["Ir", 7.72, -9.64, -5.78], ["Ir", 9.64, -7.71, -5.76], ["Ir", 11.55, -5.79, -5.75], ["Ir", 13.48, -3.87, -5.77], ["Ir", 15.41, -1.96, -5.8], ["Ir", 7.72, -11.56, -3.85], ["Ir", 9.64, -9.65, -3.85], ["Ir", 11.57, -7.72, -3.84], ["Ir", 13.5, -5.8, -3.85], ["Ir", 15.42, -3.87, -3.85], ["Ir", 7.7, -13.46, -1.92], ["Ir", 9.65, -11.57, -1.92], ["Ir", 11.57, -9.64, -1.92], ["Ir", 13.49, -7.72, -1.92], ["Ir", 15.42, -5.8, -1.92], ["Ir", 17.35, -3.88, -1.92], ["Ir", 7.69, -15.38, 0.01], ["Ir", 9.64, -13.47, 0.01], ["Ir", 11.57, -11.57, 0.0], ["Ir", 13.5, -9.64, 0.0], ["Ir", 15.42, -7.71, -0.01], ["Ir", 17.35, -5.8, 0.0], ["Ir", 13.5, -11.57, 1.93], ["Ir", 15.4, -9.64, 1.9], ["Ir", 17.34, -7.71, 1.92], ["Ir", 3.84, -7.7, -7.69], ["Ir", 5.8, -5.77, -7.71], ["Ir", 7.72, -3.83, -7.69], ["Ir", 5.79, -7.72, -5.77], ["Ir", 7.72, -5.77, -5.76], ["Ir", 9.65, -3.86, -5.78], ["Ir", 11.56, -1.94, -5.79], ["Ir", 13.44, 0.0, -5.82], ["Ir", 5.81, -9.67, -3.85], ["Ir", 7.72, -7.72, -3.85], ["Ir", 9.64, -5.8, -3.85], ["Ir", 11.54, -3.89, -3.85], ["Ir", 13.44, -2.0, -3.85], ["Ir", 5.79, -11.57, -1.92], ["Ir", 7.72, -9.65, -1.92], ["Ir", 9.64, -7.73, -1.92], ["Ir", 11.57, -5.81, -1.92], ["Ir", 13.49, -3.89, -1.92], ["Ir", 15.41, -2.0, -1.88], ["Ir", 7.72, -11.56, 0.0], ["Ir", 9.65, -9.65, 0.0], ["Ir", 11.57, -7.72, 0.0], ["Ir", 13.49, -5.8, 0.0], ["Ir", 15.41, -3.89, 0.02], ["Ir", 7.72, -13.49, 1.92], ["Ir", 9.65, -11.56, 1.92], ["Ir", 11.57, -9.64, 1.92], ["Ir", 13.49, -7.71, 1.92], ["Ir", 15.42, -5.79, 1.92], ["Ir", 17.34, -3.87, 1.92], ["Ir", 13.51, -9.64, 3.84], ["Ir", 15.43, -7.71, 3.82], ["Ir", 17.32, -5.79, 3.82], ["Ir", 3.91, -5.79, -5.84], ["Ir", 5.79, -3.85, -5.8], ["Ir", 7.74, -1.95, -5.83], ["Ir", 3.91, -7.76, -3.84], ["Ir", 5.79, -5.8, -3.86], ["Ir", 7.72, -3.88, -3.86], ["Ir", 9.64, -1.95, -3.86], ["Ir", 11.57, -0.02, -3.86], ["Ir", 13.41, 1.96, -3.87], ["Ir", 5.8, -7.73, -1.92], ["Ir", 7.74, -5.83, -1.93], ["Ir", 9.63, -3.88, -1.93], ["Ir", 11.57, -2.0, -1.94], ["Ir", 13.41, -0.04, -1.88], ["Ir", 5.79, -9.65, 0.0], ["Ir", 7.72, -7.73, 0.0], ["Ir", 9.65, -5.8, 0.0], ["Ir", 11.56, -3.88, 0.0], ["Ir", 13.48, -1.97, 0.0], ["Ir", 15.4, -0.05, -0.01], ["Ir", 5.79, -11.54, 1.9], ["Ir", 7.72, -9.64, 1.92], ["Ir", 9.65, -7.72, 1.92], ["Ir", 11.57, -5.8, 1.92], ["Ir", 13.48, -3.87, 1.93], ["Ir", 15.43, -1.98, 1.93], ["Ir", 7.72, -11.56, 3.84], ["Ir", 9.65, -9.64, 3.83], ["Ir", 11.57, -7.71, 3.85], ["Ir", 13.49, -5.79, 3.84], ["Ir", 15.41, -3.87, 3.85], ["Ir", 13.54, -7.72, 5.73], ["Ir", 15.4, -5.76, 5.78], ["Ir", 17.32, -3.85, 5.75], ["Ir", 5.79, -13.44, 3.79], ["Ir", 3.91, -3.88, -3.92], ["Ir", 5.85, -1.91, -3.92], ["Ir", 7.74, -0.05, -3.94], ["Ir", 3.92, -5.82, -1.9], ["Ir", 5.86, -3.92, -1.91], ["Ir", 7.73, -1.93, -1.96], ["Ir", 9.69, -0.06, -1.94], ["Ir", 11.53, 1.92, -1.91], ["Ir", 13.46, 3.86, -1.95], ["Ir", 3.86, -7.73, 0.0], ["Ir", 5.81, -5.82, 0.02], ["Ir", 7.75, -3.91, 0.0], ["Ir", 9.63, -1.96, 0.0], ["Ir", 11.53, -0.07, -0.02], ["Ir", 13.47, 1.88, -0.02], ["Ir", 5.79, -7.73, 1.93], ["Ir", 7.74, -5.82, 1.92], ["Ir", 9.65, -3.87, 1.93], ["Ir", 11.56, -1.94, 1.93], ["Ir", 13.51, -0.1, 1.93], ["Ir", 5.78, -9.64, 3.84], ["Ir", 7.7, -7.7, 3.81], ["Ir", 9.64, -5.78, 3.84], ["Ir", 11.57, -3.84, 3.83], ["Ir", 13.49, -1.94, 3.86], ["Ir", 15.41, -0.03, 3.87], ["Ir", 5.73, -11.56, 5.72], ["Ir", 7.71, -9.6, 5.72], ["Ir", 9.6, -7.7, 5.71], ["Ir", 11.57, -5.73, 5.73], ["Ir", 13.49, -3.85, 5.78], ["Ir", 15.41, -1.93, 5.78], ["Ir", 13.53, -5.73, 7.71], ["Ir", 15.43, -3.81, 7.69], ["Ir", 1.87, -3.89, -1.9], ["Ir", 5.84, -0.03, -1.97], ["Ir", 3.87, -3.98, 0.02], ["Ir", 5.95, -1.98, 0.0], ["Ir", 7.72, -0.05, 0.05], ["Ir", 9.64, 1.92, 0.0], ["Ir", 11.56, 3.91, -0.05], ["Ir", 3.85, -5.82, 1.95], ["Ir", 5.85, -3.92, 1.92], ["Ir", 7.71, -1.98, 1.98], ["Ir", 9.6, -0.06, 1.94], ["Ir", 3.86, -7.71, 3.85], ["Ir", 5.79, -5.8, 3.86], ["Ir", 7.72, -3.87, 3.86], ["Ir", 9.64, -1.94, 3.87], ["Ir", 11.56, -0.06, 3.91], ["Ir", 5.78, -7.71, 5.77], ["Ir", 7.71, -5.76, 5.76], ["Ir", 9.64, -3.85, 5.78], ["Ir", 11.57, -1.95, 5.81], ["Ir", 5.69, -9.6, 7.67], ["Ir", 7.73, -7.66, 7.63], ["Ir", 9.6, -5.71, 7.71], ["Ir", 1.76, -1.93, 0.01], ["Ir", 5.81, 2.0, 0.06], ["Ir", 1.85, -3.91, 1.92], ["Ir", 5.88, 0.02, 1.98], ["Ir", 3.85, -3.92, 3.92], ["Ir", 3.86, -5.8, 5.8], ["Ir", 3.84, -7.68, 7.71], ["Ir", 21.19, -11.55, -1.92]]}, "run_times": ["relaxations with the learned potential PET-MAD, and not DFT, 4 runs (208 atoms): 30 to 45 s each on 4 vCPUs (AMD EPYC).", "PBEsol relaxation, in VASP, 4 runs (208 atoms): 1,807 to 5,623 s each on 32 vCPUs (AMD EPYC).", "r²SCAN single point with optical matrix elements, in VASP, 6 runs (208 atoms): 3,081 to 7,081 s each on 32 vCPUs (AMD EPYC, Intel Xeon).", "PBEsol single point with optical matrix elements, in VASP, 6 runs (208 atoms): 2,370 to 5,597 s each on 32 vCPUs (AMD EPYC).", "LDA single point with optical matrix elements, in VASP, 6 runs (208 atoms): 1,721 to 5,355 s each on 32 vCPUs (AMD EPYC, Intel Xeon)."]}